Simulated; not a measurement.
{"formula": "BeTe", "space_group": "F-43m", "property": "the electronic and static permittivities, Born charges and optical vibrations at Γ", "method": {"name": "the dielectric response, starting from the crystal as relaxed in r²SCAN+D3", "program": "our DFT code", "run_in": "r²SCAN+D3", "as_run": ["Our DFT code calculated the response to a field and the vibrations at Γ by perturbation theory in r²SCAN+D3, for the relaxed crystal. The k-mesh may be coarse for the vibrations. It wasn't refined further, since a small error in their forces would change the static permittivity by under 4%."], "by_quantity": ["birefringence: r²SCAN+D3, of the electrons alone, at long wavelengths; in size", "refractive index: r²SCAN+D3, of the electrons alone, at long wavelengths"], "in_general": "Perturbation theory gives the electronic permittivity and, except in most magnets, the Born charges. Where it can't take the ground state's functional, another stands in. Harmonic vibrations give the ions' part. Against measurements, r²SCAN's electronic permittivity was typically 5% off (HSE06's 2%), at worst 31% high or 66% low, and the top frequency 3%. Across 120 crystals, r²SCAN's static permittivity was typically 4% off below 20, and 21% above. Our DFT code gives the electrons' response and force constants. A repeat uses VASP. Our own scripts take slopes where runs give only forces or Berry phases, impose symmetry and sum rules, find the modes, and apply Gonze and Lee's formulas."}, "caution": "Some of these results are doubtful; see the notes after them.", "values": {"electronic_permittivity": 6.92, "static_permittivity": 8.1, "refractive_index": 2.63, "birefringence": 0, "lowest_optical_vibration_at_Γ_in_cm⁻¹": 467, "highest_vibration_at_Γ_without_the_longitudinal_shift_in_cm⁻¹": 467, "highest_vibration_at_Γ_with_the_longitudinal_shift_in_cm⁻¹": 506}, "structure": {"cell": {"a": 5.623}, "sites": [["Be", "4a", 0, 0, 0], ["Te", "4c", 0.25, 0.25, 0.25]], "relaxed_in": "r²SCAN+D3", "starting_structure": "a calculated one from the Materials Project"}, "notes_on_the_results": {"notes": ["Our DFT code calculated the response to a field and the vibrations at Γ by perturbation theory in r²SCAN+D3, for the relaxed crystal. The k-mesh may be coarse for the vibrations. It wasn't refined further, since a small error in their forces would change the static permittivity by under 4%.", "Electronic permittivity ε∞, with the ions held: 6.92. Well below the gap and above the vibrations, the mean gives a refractive index of 2.630.", "Born charges in e, as means over directions: Be +1.41, Te −1.41.", "Static permittivity, with the ions free and the cell held: 8.11. The ions' part comes from the vibration at 467 cm⁻¹, whose kinetic energy is 93% Be.", "Optical vibrations at Γ, without the longitudinal shift, in cm⁻¹: 467* (×3). Those marked * are infrared-active. With the field that a long polar wave brings, the highest frequency in any direction is 506 cm⁻¹."]}, "run_times": {"this_calculation": ["Our DFT code, r²SCAN+D3 DFPT Γ-point phonons, permittivity and Born charges with their ground state (2 atoms, 6×6×6 k-mesh, 6×6×6 k-mesh for the field's response in a reduced basis): 23 s on 4 vCPUs (Intel Xeon)."]}}